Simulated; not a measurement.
{"material": "amorphous C₆₂H₃₈ at 2.110 g/cm³", "family": "covalent amorphous films", "design": {"base": "C", "second": "H", "second_percent": 38, "third": null, "third_percent": 0, "fourth": null, "fourth_percent": 0, "packing": 82}, "nominal_atomic_percent": {"C": 62.0, "H": 38.0}, "method": "Learned potentials (NEPs) cooled 6 melts of about 137 atoms (starting temperature 4000 K) at 8.8 to 35 K/ps, at the design's density. Of several coolings of each, the amorphous one of lowest energy was annealed by the learned potential PET-MAD. The amorphous ones were 6 from NEP89. r²SCAN+rVV10 then relaxed each glass's atoms at 0 K. Springs hindered gas molecules from forming while it was hot, and where there is Si they also hinder any O from bonding to C or H. The density is an input. So fast a quench leaves far more dangling bonds than a real film has, and the composition may really crystallise or unmix. VASP then calculated the cells in r²SCAN+rVV10 at one k-point, without spin. A cell counts as relaxed if no force is over 0.15 eV/Å. A learned potential proposes how the ions follow a strain or a field, and directions in which it slides are pinned. That can leave one cell's modulus a fifth too high. The moduli are Voigt's averages, an upper bound. Neighbours are counted within 0.4 Å of the sum of their covalent radii but not across four-membered rings, and their means are over the atoms other than hydrogen. The mean bond length averages each kind of bond's median, and leaves out bonds to hydrogen. The formation energy is from the elements' crystals and molecules, whose runs had their own cutoff and k-meshes, with no correction. The electrons' responses are plain r²SCAN's. The spectrum is of independent electrons on a finer mesh, with the empty bands raised by HSE06's shift. The index is at 633 nm, from ε∞ in a finite field, with that spectrum's dispersion. A defect's absorption can pull a cell's index below √ε∞.", "check_against_measurements": {"summary": "Against measurements on deposited films, at their measured densities, this method's mean error, and its root-mean-square error in a change, were: Young's modulus 15% high and 31% (9 cases, and 4 with no value); index 31% high and 76% (10 cases, and 7 with no value); dielectric constant κ 4% low and 23% (13 cases, and 1 with no value). Over amorphous materials of all sorts, they were 1% high and 2% for 50 bond lengths, and 1% high and 13% for 53 coordination numbers. The index did no better than predicting no change. No formation energy or thermal conductivity was compared.", "properties": {"Young's modulus": {"bar": "missed, with an error in a change of 31%, against a bar of 22% and 143% for predicting no change", "least_change_taken_as_resolved": "37%"}, "dielectric constant κ": {"bar": "missed, with an error in a change of 23%, against a bar of 15% and 40% for predicting no change", "least_change_taken_as_resolved": "27%"}, "mean bond length": {"bar": "missed, with an error in a change of 2.7% among films, against a bar of 2% and 22% for predicting no change", "least_change_taken_as_resolved": "4%"}, "mean coordination number": {"bar": "missed, with an error in a change of 13% (15% among films), against a bar of 10% and 69% for predicting no change", "least_change_taken_as_resolved": "17%"}}, "failed": {"refractive index": "an error in a change of 76%, against a bar of 3.5% and 18% for predicting no change"}}, "density_g_per_cm3": {"mean": 2.11, "standard_error": 0.0, "cells": 6}, "youngs_modulus_gpa": {"mean": 197.749, "standard_error": 6.656, "cells": 6}, "mean_coordination": {"mean": 3.43, "standard_error": 0.019, "cells": 6}, "mean_bond_length_angstrom": {"mean": 1.473, "standard_error": 0.006, "cells": 6}, "formation_energy_ev_per_atom": {"mean": 0.188, "standard_error": 0.004, "cells": 6}, "pressure_gpa": {"mean": 13.133, "standard_error": 0.662, "cells": 6}, "reuss_lower_bound_on_youngs_modulus_gpa": 170.259, "neighbours": {"C": {"C": {"number": 2.817, "median_distance_angstrom": 1.473}, "H": {"number": 0.613, "median_distance_angstrom": 1.086}}, "H": {"C": {"number": 1.0, "median_distance_angstrom": 1.086}}}, "notes_on_the_results": {"remarks": ["Cell 1 gave no response to a field. The electrons didn't reach self-consistency.", "Cell 2 gave no response to a field. Its ε∞ was very uneven or far too large, as a level in the gap can make it, and is left out.", "Cell 3 gave no response to a field. The electrons didn't reach self-consistency.", "Cell 4 gave no response to a field. Its gap in r²SCAN is under 0.25 eV, which is too narrow for a finite field.", "HSE06's highest filled and lowest empty levels at Γ, which may be a defect's, lie 0.87, 0.58, 0.53, 0.71 eV apart in the cells. It puts the six levels on each side of the gap 0.65 eV further apart, on average, than r²SCAN does."]}, "run_times": ["melt and quenches on learned NEPs in LAMMPS, and an anneal on PET-MAD-S 1.6, 6 runs (136 to 137 atoms): 8,337 to 12,046 s each on 4 vCPUs (AMD EPYC).", "r²SCAN+rVV10 relaxation in VASP, 6 runs (136 to 137 atoms): 287 to 2,231 s each on 16 vCPUs (AMD EPYC, Intel Xeon).", "r²SCAN response to a field in VASP, with no result, 3 runs: 66 to 5,298 s each on 16 vCPUs (AMD EPYC).", "r²SCAN+rVV10 elastic constants in VASP, 6 runs (136 to 137 atoms): 606 to 1,582 s each on 16 vCPUs (AMD EPYC).", "HSE06 levels in VASP, 4 runs (136 to 137 atoms): 56 to 141 s each on 16 vCPUs (AMD EPYC, Intel Xeon).", "r²SCAN optical spectrum in VASP, 4 runs (136 to 137 atoms): 307 to 1,002 s each on 16 vCPUs (AMD EPYC).", "r²SCAN response to a field in VASP (137 atoms): 1,262 s on 16 vCPUs (AMD EPYC).", "r²SCAN+rVV10 force constants in VASP (137 atoms): 1,347 s on 16 vCPUs (AMD EPYC)."]}